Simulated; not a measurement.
{"formula": "MgIn2S4", "space_group": "Imma", "property": "the band gap in the modified Becke–Johnson potential, a semilocal stand-in for a hybrid", "method": {"name": "the mBJ potential, starting from the crystal as relaxed in r²SCAN", "program": "VASP 6.6.1", "run_in": "mBJ", "in_general": "Tran and Blaha's potential (2009) is made for gaps. It is self-consistent on the ground state's structure and magnetic order, without spin–orbit coupling. In our tests against measured gaps, it erred by 0.2 eV without bias for 29 common s–p semiconductors, where r²SCAN was 0.55 too low. mBJ averaged 0.7 too low for wide-gap insulators, 0.4 for empty d shells and 1.3 for copper(I). Open d shells can be far off. VASP gives the potential and its levels, and our own scripts find the band edges.", "caveats": ["The authors of mBJ fitted its two parameters to the measured band gaps of 23 solids, and this crystal may have been among them.", "The real crystal is a cubic spinel that is mostly inverse, with Mg and In mixed on the octahedral sites. This is an ordered model of the wholly inverse one, in Imma, whose a and b axes lie at 45° to the cube's."]}, "values": {"band_gap_in_mBJ_in_eV": 2.04, "excess_of_the_least_direct_gap_over_the_band_gap_in_mBJ_in_eV": 0}, "structure": {"cell": {"a": 7.662, "b": 7.579, "c": 10.729}, "sites": [["Mg", "4a", 0, 0, 0], ["In", "4c", 0.25, 0.25, 0.25], ["In", "4e", 0, 0.25, 0.6152], ["S", "8h", 0, 0.0121, 0.2417], ["S", "8i", 0.2283, 0.25, 0.0083]], "relaxed_in": "r²SCAN", "starting_structure": "a guess, made by putting its elements into the structure of NiFe2O4 from the Materials Project"}, "notes_on_the_results": {"notes": ["Band gap in mBJ, by VASP, on the structure that r²SCAN gave: 2.04 eV, direct, at Γ.", "The potential's strength c, which follows from the cell's mean of |∇ρ|/ρ, is 1.26. Becke and Johnson's own potential has c = 1.", "Band gap in r²SCAN itself, by our DFT code in the ground state: 1.52 eV, direct, at Γ."]}, "run_times": {"this_calculation": ["VASP, mBJ ground state and band-edge search (14 atoms, 3×3×3 k-mesh): 7.7 min on 16 vCPUs (Intel Xeon)."]}}